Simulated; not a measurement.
{"formula": "SrLaGa3O7", "space_group": "Cmm2", "property": "spontaneous polarisation and its reversal", "method": {"name": "r²SCAN, by the Berry phase along a path from a relaxed non-polar structure, at 0 K", "program": "The DFT code, with our own scripts for that structure, the path, the branch and the barrier", "known_error": "The error of these figures isn't known, since our tests against measurement counted no such run."}, "notes": ["References were sought only in the crystal's primitive cell. An antipolar order that needs a larger cell wasn't tried, and could lie far lower, even below the crystal.", "The search can miss a real ferroelectric, as in our tests it did NaNO₂, which reverses by turning its groups.", "The remaining notes are on the crystal's structure and ground state.", "The gap in r²SCAN is typically 20 to 30% too narrow, by our tests."], "caution": "Some of these results are doubtful; see the notes after them.", "values": {"spontaneous_polarisation_μC_per_cm2": null, "switching_barrier_upper_bound_meV_per_atom": null, "polar_well_depth_upper_bound_meV_per_atom": null, "ideal_switching_field_upper_bound_MV_per_cm": null}, "structure": {"cell": {"a": 11.395, "b": 11.372, "c": 5.336}, "sites": [["Sr", "4e", 0, 0.1616, 0], ["La", "4d", 0.3364, 0, 0.0173], ["Ga", "4c", 0.25, 0.25, 0.51], ["Ga", "4d", 0.144, 0, 0.4751], ["Ga", "4e", 0, 0.3565, 0.5426], ["O", "2a", 0, 0, 0.3273], ["O", "2b", 0, 0.5, 0.7067], ["O", "4d", 0.1485, 0, 0.8119], ["O", "4e", 0, 0.3683, 0.205], ["O", "8f", 0.1264, 0.2918, 0.7114], ["O", "8f", 0.2158, 0.1241, 0.305]], "relaxed_in": "r²SCAN", "starting_structure": "a calculated one from the Alexandria database"}, "ground_state": {"method": "r²SCAN", "program": "dft", "energy_above_hull_meV_per_atom": 0, "magnetic_order": "none"}, "notes_on_the_results": {"notes": ["This run failed a check, so its figures are only in these notes, as calculated, and aren't given as values. The route that was found is so long and so high that it says little of the crystal's own polarisation.", "The polarisation came out as 0.9 μC/cm², along +c. The polarisation is the change from the reference, a non-polar structure halfway to the reversed crystal, on the one branch that the Berry phase follows over 11 points of a path from there to the crystal, which are interpolated and not relaxed. It is the charge that this route carries, and one that moves other atoms, or turns whole molecules, can give another size or the opposite sign.", "Relaxed with its symmetry held, the reference has space group P2/c, and came out 124 meV per atom above the crystal.", "With its own axes and origin, it has a = 8.167 Å, b = 5.55 Å, c = 9.29 Å and beta = 119.31°, with Sr at 2a (0, 0, 0), La at 2d (0.5, 0, 0), Ga at 2f (0.5, 0.4721, 0.25), Ga at 4g (0.2113, 0.4583, 0.8848), O at 2e (0, 0.7133, 0.25), O at 4g (0.2147, 0.2221, 0.4132), O at 4g (0.3191, 0.2748, 0.0872) and O at 4g (0.371, 0.3313, 0.8143).", "From the reference to the crystal, the crystal's sites move along the polarisation by Sr −0.05, La +0.04, Ga1 0.00, Ga2 +0.04, Ga3 −0.05, O1 +0.17, O2 −0.09, O3 +0.13, O4 −0.14, O5 +0.03 and O6 −0.04 Å, measured from the mean of the O atoms. The largest shift in any direction is 1.77 Å, of Ga.", "Barrier to reversal: at most 579 meV per atom, at 42% of the way from the crystal to the reference. The points between the two are interpolated and not relaxed, so the hump may be far smaller or absent on a better path, and another route could be easier. Without the hump, the barrier would be the reference's own height.", "No switching field is given, since the polarisation is under 1 μC/cm².", "The path has a gap at every point that was calculated, and the reference's is 3.31 eV.", "The search found only far references, which take a large shear, or a shift of over 1.2 Å for some atom or 0.56 Å as a root mean square. A real crystal may well not switch by so long a route.", "A path with a barrier of over 300 meV per atom doesn't show that a field could reverse the crystal."]}, "run_times": {"this_property": ["r²SCAN relaxation, 2 runs (24 atoms): 9 s (32 k-points, 2 steps) and 18 s (24 k-points, 10 steps) on 16 vCPUs (Intel Xeon).", "r²SCAN single point (24 atoms, 120 k-points): 12 s on 16 vCPUs (Intel Xeon).", "r²SCAN single point with band energies (24 atoms, 32 k-points, bands at 70 k-points): 17 s on 16 vCPUs (Intel Xeon).", "r²SCAN single point with band energies (24 atoms, 32 k-points, bands at 5 k-points): 30 s on 4 vCPUs (Intel Xeon).", "r²SCAN single point with Berry-phase polarisation, 11 runs (24 atoms, 45 k-points): 23 to 45 s each on 4 vCPUs (Intel Xeon), summing to 6.8 min.", "Together these used 44 vCPU-minutes."]}}